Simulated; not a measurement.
{"formula": "KSn2(PO4)3", "space_group": "R-3", "property": "refractive index and optical absorption", "method": {"name": "r²SCAN by independent particles, moved to HSE06's gap, without excitons, local fields, phonons or spin–orbit coupling", "program": "dft", "known_error": "In our tests on 54 crystals with direct gaps over 1.2 eV, it missed the refractive index measured below the gap by 3% on average, while Abbe numbers were about a quarter too high, and absorption near the edge was often only half the measured."}, "notes": ["The remaining notes are on the crystal's structure and ground state.", "The gap in r²SCAN is typically 20 to 30% too narrow, by our tests."], "values": {"refractive_index_at_long_wavelengths": 1.63, "electronic_permittivity": 2.65, "refractive_index_at_589_nm": 1.64, "refractive_index_at_589_nm_by_polarisation": {"across c": 1.64, "along c": 1.65}, "birefringence_at_long_wavelengths": 0.013, "birefringence_at_589_nm": 0.013, "abbe_number": 67, "onset_of_direct_absorption_at_1_per_μm_eV": 6.53, "onset_above_band_gap_eV": 0.73, "onset_of_direct_absorption_at_10_per_μm_eV": 7.01, "direct_absorption_at_589_nm_per_μm": 0, "efficiency_of_an_ideal_solar_cell_0.5_μm_thick_by_direct_absorption_percent": 0.0}, "structure": {"cell": {"a": 8.362, "c": 23.667}, "sites": [["K", "3a", 0, 0, 0], ["K", "3b", 0, 0, 0.5], ["Sn", "6c", 0, 0, 0.1478], ["Sn", "6c", 0, 0, 0.3462], ["P", "18f", 0.0002, 0.29, 0.2505], ["O", "18f", 0.0261, 0.2134, 0.1947], ["O", "18f", 0.032, 0.8298, 0.0926], ["O", "18f", 0.0762, 0.8582, 0.3995], ["O", "18f", 0.085, 0.8556, 0.7025]], "relaxed_in": "r²SCAN", "starting_structure": "a measured one from the Crystallography Open Database"}, "ground_state": {"method": "r²SCAN", "program": "dft", "energy_above_hull_meV_per_atom": 0, "magnetic_order": "none"}, "notes_on_the_results": {"notes": ["Every transition is moved up by 1.18 eV, which makes the least direct gap 5.82 eV, as in HSE06. The band gap in HSE06 is 5.80 eV, and without phonons nothing is absorbed between the two.", "The transition across r²SCAN's least direct gap, at Γ, is forbidden or nearly so: its Kane energy 2|p|²/m is under 0.01 eV. The first transition at that point whose mean Kane energy is 1 eV or more lies 1.41 eV higher.", "Direct absorption that is under 1 per μm, but can still matter in a thick piece, begins at the least direct gap of 5.82 eV.", "Some polarisation reaches 1 per μm at 6.50 eV, and at 6.60 eV all of them do, a spread of 0.09 eV. By axis, it is first reached at 6.50 eV across c and 6.60 eV along c.", "Up to 13 eV, the mean ε₂, smoothed, has peaks of 1.5 at 7.5 eV and 3.7 at 11.6 eV.", "The onsets share the error of HSE06's gap. In our tests on crystals other than halides to which it gave 4 to 6 eV, HSE06 missed 14 measured band gaps by 0.4 eV on average, nearly always too narrow, and 28 edges of absorption by as much, either way."]}, "run_times": {"this_property": ["HSE06 single point with band energies (36 atoms, 16 k-points, bands at 2 k-points): 38 s on 16 vCPUs (AMD EPYC).", "r²SCAN single point with independent-particle optics, 2 runs (36 atoms, 50 k-points): 17 s (1 k-point for the optics, 66 empty bands) and 3.2 min (104 empty bands) on 16 vCPUs (AMD EPYC).", "Together these used 67 vCPU-minutes."]}}